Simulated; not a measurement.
{"formula": "BaMo3O10", "space_group": "P2_1/c", "property": "point defect", "of": {"defect": "O vacancy", "site": ["O", "4e", 0.111, 0.6113, 0.6617]}, "method": {"name": "r²SCAN supercell at one k-point, searched from several starting structures in PBEsol, corrected for its size, and set against HSE06's band edges", "program": "VASP 6.6.1, with our DFT code for the band edges and the permittivity, and pydefect 0.10.1 for the correction", "known_error": "Seven anion vacancies' levels were 0.6 eV from measured ones on average; formation energies were 0.5 eV off for Schottky and Frenkel pairs, nearly all in halides, and a like calculation of neutral oxygen vacancies was 0.8 eV off."}, "notes": ["The remaining notes are on the crystal's structure and ground state.", "The gap in r²SCAN is typically 20 to 30% too narrow, by our tests."], "caution": "Some of these results are doubtful; see the notes after them.", "values": {"host_band_gap_eV": 3.76, "stable_charges": [2, 1, 0], "further_charges_may_be_stable": true, "transition_levels": [{"charges": "+2/+1", "above_valence_band_eV": 2.87, "below_conduction_band_eV": 0.89}, {"charges": "+1/0", "above_valence_band_eV": null, "below_conduction_band_eV": null}], "formation_energy_with_fermi_level_at_valence_band_top_eV": {"+2": -4.02, "+1": -1.15, "0": null}, "formation_energy_with_fermi_level_in_mid_gap_eV": -0.26, "growth_for_these_energies": {"favours_the_defect": "most", "chemical_potentials_from_elements_at_0_K_eV": {"O": -1.22}, "in_equilibrium_with": ["the phases into which the crystal would decompose, in its place", "solid MoO₃ from the Materials Project", "solid Mo₉O₂₆ from the Materials Project"]}, "opposite_growth": {"chemical_potentials_from_elements_at_0_K_eV": {"O": -1.1}, "in_equilibrium_with": ["the phases into which the crystal would decompose, in its place", "O₂ gas at 1000 K and 1 bar"], "adds_to_formation_energy_eV": 0.12}, "unpaired_electrons": {"+2": 0, "+1": 1}, "capture_of_a_carrier": {"charge_before": 1, "captures": "hole", "zero_phonon_line_eV": 2.87, "relaxation_energy_eV": 0.87, "mean_phonon_energy_meV": 79, "huang_rhys_factor": null, "classical_barrier_to_nonradiative_capture_eV": 1.15, "emission_peak_if_radiative_eV": 2.0, "emission_width_at_300_K_eV": 0.65}}, "structure": {"cell": {"a": 7.064, "b": 7.571, "c": 15.137, "beta": 106.35}, "sites": [["Ba", "4e", 0.1779, 0.1278, 0.3165], ["Mo", "4e", 0.2818, 0.137, 0.6002], ["Mo", "4e", 0.3296, 0.6473, 0.6348], ["Mo", "4e", 0.3479, 0.6276, 0.4148], ["O", "4e", 0.1069, 0.1468, 0.6607], ["O", "4e", 0.111, 0.6113, 0.6617], ["O", "4e", 0.1466, 0.1297, 0.4877], ["O", "4e", 0.189, 0.6152, 0.3066], ["O", "4e", 0.1961, 0.6359, 0.4909], ["O", "4e", 0.3439, 0.6128, 0.1195], ["O", "4e", 0.3663, 0.1205, 0.1149], ["O", "4e", 0.4332, 0.6394, 0.9157], ["O", "4e", 0.4318, 0.1128, 0.929], ["O", "4e", 0.4954, 0.135, 0.7577]], "relaxed_in": "r²SCAN", "starting_structure": "a calculated one from the Alexandria database"}, "ground_state": {"method": "r²SCAN", "program": "our DFT code", "energy_above_hull_meV_per_atom": 6, "magnetic_order": "none"}, "notes_on_the_results": {"notes": ["Charges from +2 to 0 were calculated, in a supercell of 112 atoms whose images lie 10.4 Å apart. There, at one mean-value k-point, away from Γ, VASP relaxed seven defect structures with PBEsol, and then, with r²SCAN, the best at each charge that the defect held. A relaxation stops, often at its first step in the second functional, once it is predicted to gain under 4 meV more in the first or 8 meV in the second, and that gain is counted. One that runs out of steps may have up to 50 meV left. The size correction (after Kumagai and Oba) uses a static permittivity of 10 to 39 by axis. Of three sites it is on the one that is lowest at a charge of +2, by 0.08 and 0.77 eV in PBEsol. Its other charges were started only there, and on another site its levels may differ. Of the ten sites that O has, only three were calculated.", "Aligned by the mean electrostatic potential, HSE06's valence-band top lies 0.71 eV below r²SCAN's, and its conduction-band bottom 0.31 eV above r²SCAN's, whose gap is 2.75 eV with the supercell's settings. Unless it is said below, a deep level stays put while those edges move, so its depth changes by that edge's shift.", "The level (+1/0) isn't given: a further electron may well be held like the one before it, but this method can't show how deeply. It isn't known whether the defect can turn negative.", "At a charge of +2, one O atom nearby moves 2.4 Å, into the empty site (so that the vacancy is then on that atom's site), and then has 1 Mo at 1.72 Å. At a charge of +1, with one unpaired electron and 62% of the atoms' spin on one Mo, one O atom nearby moves 2.2 Å, into the empty site (so that the vacancy is then on that atom's site), and then has 1 Mo at 1.72 Å.", "These energies put the crystal 6 meV per atom above its competing phases of other formulas, which is within the functional's error, so it is taken as level with them, which narrows the chemical potentials' range or fixes them.", "At a charge of +1 the defect can capture a hole from the valence-band top, which frees 2.87 eV. The atoms then move, by 3.4 amu^½ Å in mass-weighted distance, and give 0.87 eV to phonons, so the emission peaks at 2.00 eV. Of that relaxation, 0.28 eV is the correction for the cell's size, mostly for the ions' polarisation beyond it. The motion and its forces are only those within the cell. By the forces that set off that motion, the phonons' mean energy is 79 meV, and so the Huang–Rhys factor is 11. That makes the band 0.62 eV wide at half its height in the cold, and 0.65 eV at 300 K. The two states' parabolas cross 1.2 eV up, which is the classical barrier to capture without light. Any error in HSE06's gap passes into these energies. Stiff modes rule the phonons' mean energy, and far softer ones the atoms' motion, so that Huang–Rhys factor can't be trusted. The hole is taken from its band's edge, though by this method it first traps itself in this crystal, by 0.75 eV, which would lower the zero-phonon line by as much. In our tests in GaN, this method's emission peaks were 0.15 to 0.9 eV too low.", "These further numbers aren't settled. By r²SCAN's own states, at +2, +1 and 0, (+1/0) lies 0.40 eV inside the conduction band. A carrier in a wide orbital is counted from its band edge there, and moves with it from r²SCAN to HSE06. The energy of so spread an electron depends on the cell. At its one k-point, the perfect crystal's lowest empty level lies 0.05 eV above the conduction-band bottom.", "These numbers aren't settled, and are only for information. With the Fermi level at the valence-band top, the formation energy came out at 2.56 eV or less at a charge of 0. A bound isn't a run's energy, but that of the next charge with a weakly bound carrier added.", "O₂ is taken as no richer than at 1000 K and 1 bar, and all else is at 0 K. With the Fermi level less than 2.01 eV above the valence-band top its energy is below zero, so it would form until it had pushed the Fermi level back.", "At a charge of +2 and +1 the vacancy has moved from the site that is named to a neighbouring one, which may be of another kind. Only the nearest neighbours are listed, so longer bonds may be left out. In such a compound of Mo, HSE06's gap may be too wide as well as too narrow, and the levels' depths err with it. The edges' error also passes into the formation energies of charged states, and of those with a shallow or localised carrier."]}, "run_times": {"this_property": ["Our DFT code, r²SCAN single point (56 atoms, 18 k-points): 12 s on 16 vCPUs (AMD EPYC).", "Our DFT code, HSE06 single point with band energies (56 atoms, 18 k-points, bands at 2 k-points): 11 min on 32 vCPUs (AMD EPYC).", "Our DFT code, r²SCAN single point with band energies (56 atoms, 24 k-points, bands at 4 k-points): 20 s on 16 vCPUs (AMD EPYC).", "Our DFT code, r²SCAN DFPT Γ-point phonons, permittivity and Born charges with their ground state (56 atoms, 24 k-points, further k-points of its own for the field's response): 6.3 min on 16 vCPUs (AMD EPYC).", "pydefect, finite-size charge corrections, 10 runs: 2 s each on 4 vCPUs (Intel Xeon), summing to 20 s.", "Its runs, timed or not, include those on the perfect crystal, and any on an element, but not those behind its hull of competing phases."]}}